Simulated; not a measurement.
{"formula": "Sr2CoMoO6", "space_group": "P-1", "property": "orbital make-up of the electronic states", "method": {"name": "r²SCAN+U (U = 2.3 eV on Co and 2.7 eV on Mo), with Löwdin's projections of the states", "program": "our DFT code", "known_error": "In our tests on eleven compounds of Cr to Ni, VASP's U, which acts on other orbitals than our DFT code's, gave the d states 1 to 9 points more of the valence edge, in one made the lowest empty state another band's, and moved the d states' centre up by up to 0.4 eV and the anion's p down by up to 0.6 in the five where those were compared, while another choice of orbitals often changes a share by 10 to 60% of itself."}, "notes": ["Our DFT code projects the states on free atoms' orbitals, made orthogonal by Löwdin's method, and our own script averages over energy, so counts and shares are approximate.", "A shell's centre is the mean energy of the middle 80% of its filled states, over all its element's atoms, and its marks are the means around their 10% and 90% points. Its count includes its share of the bonds, so a formally empty shell has one too.", "What a shell has below the lowest energy that is counted, as in the 2s bands of N, O and F, is left out, so its count can be short.", "Energies are from the valence-band top, and states are counted down to −12 eV. A shell may have gaps between its marks, so its centre is a mean and needn't be a level. Weight in a distant band can pull a mark far out, and the centre too.", "The U lowers the filled states of the shell that it acts on and raises the empty ones, so these figures depend on its size.", "The shares of the highest filled and the lowest empty state are means over any states that are degenerate with them. Those within 0.3 eV can differ, since a flatter band nearby can outweigh that state.", "The rest of the states lies in shells that aren't named, such as most elements' outer s, or in no orbital, as between the atoms. Most metals' empty p shells aren't projected on, so their neighbours' counts and shares take in part of that weight.", "The empty d shell of Sr is projected on for the shares, and not for the counts.", "The d shell of Sr is wide enough to take in part of the neighbours' states, so its weight in the filled states can be too high.", "The remaining notes are on the crystal's structure and ground state.", "In our tests on oxides, the gap in r²SCAN with a U missed measured ones by 0.5 eV on average, and was about as often too wide as too narrow.", "r²SCAN+U can choose the wrong magnetic order, or give one to a crystal that really has none.", "With a U, an order of the d orbitals can distort a crystal far more than it really does."], "caution": "The crystal's structure or ground state is in some doubt; see the notes after the results.", "values": {"filled_shells": {"Co 3d": {"electrons_per_atom": 7.1, "centre_eV": -2.63, "lower_mark_eV": -5.4, "upper_mark_eV": -0.2}, "Mo 4d": {"electrons_per_atom": 3.3, "centre_eV": -5.01, "lower_mark_eV": -6.1, "upper_mark_eV": -3.2}, "O 2p": {"electrons_per_atom": 5.1, "centre_eV": -2.96, "lower_mark_eV": -5.5, "upper_mark_eV": -1.1}}, "shares_within_0.3_eV_of_the_valence_band_top_percent": {"Co 3d": 65, "O 2p": 32, "Mo 4d": 1, "Sr 4d": 1, "the rest": 1}, "shares_within_0.3_eV_of_the_conduction_band_bottom_percent": {"Mo 4d": 56, "O 2p": 23, "Co 3d": 11, "Sr 4d": 6, "the rest": 5}, "shares_of_the_highest_filled_state_percent": {"Co 3d": 63, "O 2p": 35, "Sr 4d": 1, "the rest": 1}, "shares_of_the_lowest_empty_state_percent": {"Mo 4d": 49, "O 2p": 25, "Co 3d": 19, "Sr 4d": 3, "the rest": 5}}, "structure": {"cell": {"a": 5.573, "b": 5.582, "c": 5.591, "alpha": 119.51, "beta": 119.88, "gamma": 90.26}, "sites": [["Sr", "2i", 0.2522, 0.747, 0.4996], ["Co", "1a", 0, 0, 0], ["Mo", "1e", 0.5, 0.5, 0], ["O", "2i", 0.2219, 0.7017, 0.9925], ["O", "2i", 0.2752, 0.2067, 0.9616], ["O", "2i", 0.2832, 0.2809, 0.5206]], "relaxed_in": "r²SCAN+U (U = 2.3 eV on Co and 2.7 eV on Mo)", "starting_structure": "a calculated one from the Materials Project"}, "ground_state": {"method": "r²SCAN+U", "program": "our DFT code", "energy_above_hull_meV_per_atom": 0, "magnetic_order": "antiferromagnetic"}, "notes_on_the_results": {"notes": ["The remaining notes are on the crystal's structure and ground state.", "The crystal's relaxation began in space group I4/m with 10 atoms in the primitive cell, and didn't keep that symmetry.", "The electrons with a U may settle in several states, and this is the lowest that a search found in this cell."]}, "run_times": {"this_property": ["Our DFT code, r²SCAN+U single point with density of states, 2 runs (20 atoms, 108 k-points, 864-point k-mesh for the density of states, spin-polarised): 3.9 to 4.9 min each on 16 vCPUs (AMD EPYC).", "Of these, the runs added for the analysis of the shells (methods run: r²SCAN+U) used 62 vCPU-minutes.", "Of these, the runs added for the analysis of the band edges (methods run: r²SCAN+U) used 79 vCPU-minutes.", "A calculation may also rest on runs that weren't added for it."]}}